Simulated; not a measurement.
{"material": "amorphous SiO₂/largely crystalline HfO₂ with an oxide layer of 75% B and 25% Ti", "family": "dipole layers between amorphous silica and largely crystalline hafnia", "design": {"dopant": "B", "codopant": "Ti", "share": 25}, "added_cations_1e14_per_cm2": {"B": 5.44, "Ti": 1.81}, "method": "Learned potentials made this structure. NEP89 quenched the two films, and PET-MAD relaxed them, and then, with every mass set to 25 u, melted the middle of the stack at 5000 K, held it at 3200 K for 4.5 ps, cooled it to 1400 K in 9 ps and then to 100 K, and relaxed it. r²SCAN at 500 eV (PAW, Γ point, dipole correction) then relaxed it for up to 12 steps, towards 0.12 eV/Å. Atoms tagged 0 stayed where the potentials put them, and those tagged 2 moved as one body. The undoped stacks' and crystalline oxides' values were calculated beforehand in the DFT code, with the same PAW files. A threshold shift is the vacuum step of a blank, which is the same stack with a layer of HfO₂, less this stack's.", "check_against_measurements": "This method missed its check: for six elements, differences between mean shifts were 0.32 V off, where 0.25 was allowed and predicting no change gives 0.44. That supports a large change's direction, and not its size. The other quantities are unchecked. No measured shift was compared for B. Measured with Ti alone, in other stacks: about +0.25 V for 1 nm of its oxide (Maeng et al., Applied Physics Letters 96, 082905, 2010).", "limits": "There is no silicon channel, gate metal or fixed charge, and the layer was put at the interface by hand. The potentials have no explicit long-range electrostatics. PET-MAD's energies favour large dipoles more than r²SCAN's do, so it probably exaggerates differences between layers. The slab's free faces can set its gap. The melt's height is fixed by an assumed volume for each oxide, which the added thickness mostly repeats.", "note": "This is one small glass. Its step scatters from glass to glass by 0.6 to 1.2 V, depending on the layer, so only the mean of many is a prediction. A state's shares are as the DFT code divides it among the atoms, and another division would give other shares.", "zero_of_the_shifts": "The blank only adds HfO₂ to HfO₂, which should shift nothing, yet its vacuum step lies 0.26 ± 0.05 V from that of the stack with no layer, for an unknown cause. So the zero of these shifts is unsure by about that much, and those from the blank were mostly more negative than the measured ones. This layer's mean shift is negative from the blank and positive from the stack with no layer, so the calculation doesn't show which way it moves a threshold.", "threshold_shift_of_all_cells_V": {"mean": -0.088, "standard_error": 0.072, "cells": 128, "mean_from_the_stack_with_no_layer": 0.177}, "r2SCAN": {"vacuum_step_hafnia_less_silica_eV": -1.818, "slab_gap_eV": 3.998, "highest_filled_state_shares": {"O": 0.93, "Si": 0.0, "Hf": 0.03, "Ti": 0.02, "B": 0.02}, "lowest_empty_state_shares": {"O": 0.22, "Si": 0.01, "Hf": 0.05, "Ti": 0.71, "B": 0.0}, "threshold_shift_V": 1.084, "largest_force_left_eV_per_angstrom": 0.099, "dopants": {"B": {"effective_coordination_number": 2.96, "oxygen_bond_angstrom": 1.37, "share_of_its_oxygens_on_Si": 0.44, "share_of_its_oxygens_on_Hf": 0.38}, "Ti": {"effective_coordination_number": 4.05, "oxygen_bond_angstrom": 1.826, "share_of_its_oxygens_on_Si": 0.56, "share_of_its_oxygens_on_Hf": 0.22}}, "Si_O_Si_bridges": 42, "oxygens_on_one_Si": 12, "O_O_bonds": 0}, "structure_from_the_learned_potentials": {"cell_angstrom": [10.5, 10.5, 29.0], "elements": "O O Si O O O O O O O Si O O O Si Si O O Si Si O O Si Si O O Si O Si Si O Si Si Si Si Si O Si Si O Si O Si O O O O O Si O O O O O O Si O O O O O O O Si O O Si O O O O O O Hf Hf Hf O O O Hf O O O O O Hf O O O Hf Hf Hf O O O Hf O O O O O Hf O O O O O O O Hf O O O O Hf O Hf O O Hf Hf O O O Hf O O O O O Hf O Hf Hf Hf Hf O Hf O O O Hf O Hf O O O O Ti O Ti O O B O O O B B O O B O B B", "tags": "101000101101001011110110100000111000111111111010111100001000001000010111221122212111221111121222212112122121221211111212211122222221111211122221111111111111111111111", "positions_angstrom": [[8.382, 8.648, 10.192], [10.096, 2.97, 6.217], [2.187, 0.033, 11.232], [10.276, 7.886, 8.34], [8.275, 9.634, 7.696], [0.673, 5.413, 7.458], [8.412, 5.268, 10.373], [6.567, 9.819, 5.552], [1.217, 6.111, 9.833], [9.796, 1.853, 13.429], [7.968, 6.648, 6.566], [1.591, 9.22, 15.69], [10.433, 0.871, 7.761], [6.603, 4.826, 8.558], [8.155, 7.647, 14.4], [10.237, 1.318, 6.206], [7.388, 6.261, 14.626], [8.035, 3.752, 12.924], [6.254, 0.494, 13.125], [2.315, 5.416, 10.809], [8.426, 7.992, 5.71], [3.258, 1.215, 10.862], [10.349, 0.417, 12.978], [3.906, 7.888, 8.116], [3.524, 6.458, 10.979], [9.047, 0.356, 5.582], [1.273, 0.52, 8.592], [5.052, 3.951, 6.736], [8.095, 9.594, 6.084], [8.754, 8.41, 8.648], [7.284, 8.915, 14.969], [3.892, 8.013, 11.138], [3.079, 2.458, 9.796], [2.573, 0.771, 6.052], [4.541, 2.48, 7.187], [5.128, 10.182, 6.217], [2.744, 9.075, 11.593], [9.579, 3.335, 12.875], [8.321, 9.196, 11.71], [8.439, 7.987, 12.82], [6.937, 4.545, 10.094], [7.001, 10.092, 12.003], [1.378, 4.877, 13.766], [2.871, 3.955, 10.371], [1.67, 5.27, 12.263], [2.347, 10.496, 7.488], [5.847, 1.972, 12.628], [4.578, 6.407, 7.967], [9.093, 3.782, 10.12], [10.098, 3.357, 11.311], [5.858, 4.694, 11.278], [7.624, 3.023, 10.178], [7.896, 7.128, 8.135], [5.435, 1.147, 6.899], [3.135, 2.264, 6.391], [9.962, 4.317, 7.179], [9.552, 10.244, 11.755], [4.354, 2.448, 8.793], [2.32, 7.533, 7.877], [6.473, 6.124, 6.208], [8.878, 5.3, 6.456], [1.109, 0.936, 5.372], [4.267, 8.46, 9.61], [0.96, 6.769, 8.352], [9.624, 3.639, 8.626], [4.681, 8.892, 7.102], [5.628, 5.337, 7.359], [1.735, 2.043, 9.009], [3.78, 10.468, 5.293], [9.469, 7.606, 15.399], [10.349, 4.383, 13.819], [1.222, 10.178, 9.94], [5.786, 5.607, 21.697], [7.041, 2.105, 23.278], [8.346, 3.935, 17.809], [6.131, 2.11, 19.586], [8.509, 5.61, 21.883], [5.787, 2.106, 21.696], [5.749, 0.357, 23.653], [3.457, 7.554, 18.421], [5.747, 7.362, 23.652], [10.134, 9.926, 14.2], [5.969, 4.407, 14.459], [2.445, 4.724, 16.449], [0.494, 3.858, 23.644], [9.626, 7.358, 22.171], [8.692, 10.463, 16.184], [1.783, 4.108, 19.178], [9.758, 5.584, 18.015], [3.725, 0.377, 17.998], [8.631, 0.464, 18.214], [7.043, 9.104, 23.278], [7.144, 7.32, 19.89], [3.262, 2.108, 21.892], [5.79, 9.103, 21.694], [9.624, 3.858, 22.17], [0.495, 0.357, 23.645], [7.192, 5.817, 17.903], [8.511, 9.107, 21.884], [7.147, 3.921, 19.533], [7.853, 4.257, 15.931], [4.373, 7.36, 22.182], [10.131, 8.965, 17.832], [8.191, 7.356, 23.701], [2.936, 3.858, 23.704], [4.638, 7.372, 20.093], [5.748, 3.86, 23.653], [4.624, 3.779, 20.023], [8.188, 3.858, 23.696], [1.786, 9.107, 23.278], [9.797, 7.389, 19.996], [0.494, 7.358, 23.645], [3.47, 8.62, 14.371], [9.881, 3.876, 20.101], [5.911, 5.604, 19.54], [4.727, 0.332, 19.983], [0.621, 2.29, 19.509], [0.537, 5.602, 21.688], [2.357, 1.697, 18.766], [1.787, 5.606, 23.277], [7.043, 5.608, 23.278], [1.804, 7.147, 19.564], [7.319, 0.403, 19.838], [9.896, 2.281, 17.96], [9.624, 0.359, 22.172], [3.259, 9.11, 21.892], [2.935, 0.358, 23.707], [3.26, 5.609, 21.891], [0.534, 2.106, 21.69], [8.19, 0.356, 23.7], [4.375, 0.359, 22.183], [10.164, 0.349, 19.84], [8.46, 7.306, 18.36], [0.697, 8.965, 19.544], [6.133, 9.156, 19.624], [4.376, 3.86, 22.181], [7.433, 2.028, 17.9], [3.484, 3.645, 18.18], [3.164, 2.609, 16.355], [0.536, 9.103, 21.69], [8.507, 2.107, 21.884], [1.788, 2.107, 23.276], [2.934, 7.358, 23.705], [0.494, 5.569, 19.586], [1.605, 6.142, 14.754], [2.394, 9.44, 18.693], [7.584, 9.111, 18.132], [3.602, 10.307, 16.109], [10.334, 9.164, 15.826], [4.341, 5.584, 18.205], [6.268, 3.707, 12.809], [2.454, 7.028, 16.797], [4.848, 9.023, 18.068], [7.723, 10.208, 15.216], [7.204, 0.706, 14.455], [1.381, 0.584, 12.507], [2.337, 3.656, 14.3], [7.104, 4.97, 15.047], [2.926, 9.409, 15.378], [4.866, 2.099, 18.047], [4.859, 8.147, 12.442], [4.418, 8.995, 13.465], [4.885, 10.267, 13.534], [2.162, 6.026, 15.988], [2.651, 3.573, 15.62]]}, "structure_after_r2SCAN": {"cell_angstrom": [10.5, 10.5, 29.0], "elements": "O O Si O O O O O O O Si O O O Si Si O O Si Si O O Si Si O O Si O Si Si O Si Si Si Si Si O Si Si O Si O Si O O O O O Si O O O O O O Si O O O O O O O Si O O Si O O O O O O Hf Hf Hf O O O Hf O O O O O Hf O O O Hf Hf Hf O O O Hf O O O O O Hf O O O O O O O Hf O O O O Hf O Hf O O Hf Hf O O O Hf O O O O O Hf O Hf Hf Hf Hf O Hf O O O Hf O Hf O O O O Ti O Ti O O B O O O B B O O B O B B", "tags": "101000101101001011110110100000111000111111111010111100001000001000010111221122212111221111121222212112122121221211111212211122222221111211122221111111111111111111111", "positions_angstrom": [[8.379, 8.642, 10.191], [10.096, 2.97, 6.217], [2.193, 0.034, 11.231], [10.276, 7.886, 8.34], [8.275, 9.634, 7.696], [0.673, 5.413, 7.458], [8.413, 5.26, 10.373], [6.567, 9.819, 5.552], [1.212, 6.11, 9.834], [9.815, 1.848, 13.439], [7.968, 6.648, 6.566], [1.602, 9.155, 15.658], [10.433, 0.871, 7.761], [6.603, 4.826, 8.558], [8.172, 7.62, 14.375], [10.237, 1.318, 6.206], [7.401, 6.238, 14.597], [8.045, 3.73, 12.924], [6.257, 0.475, 13.137], [2.319, 5.415, 10.796], [8.426, 7.992, 5.71], [3.255, 1.223, 10.865], [10.354, 0.407, 12.979], [3.906, 7.888, 8.116], [3.521, 6.464, 10.964], [9.047, 0.356, 5.582], [1.273, 0.52, 8.592], [5.052, 3.951, 6.736], [8.095, 9.594, 6.084], [8.754, 8.41, 8.648], [7.312, 8.884, 14.956], [3.899, 8.014, 11.126], [3.078, 2.458, 9.79], [2.573, 0.771, 6.052], [4.541, 2.48, 7.187], [5.128, 10.182, 6.217], [2.762, 9.08, 11.592], [9.595, 3.324, 12.874], [8.325, 9.194, 11.705], [8.461, 7.973, 12.802], [6.94, 4.535, 10.091], [7.006, 10.082, 12.012], [1.404, 4.852, 13.758], [2.879, 3.961, 10.352], [1.701, 5.243, 12.259], [2.347, 10.496, 7.488], [5.848, 1.951, 12.636], [4.578, 6.407, 7.967], [9.094, 3.777, 10.119], [10.101, 3.35, 11.31], [5.867, 4.684, 11.282], [7.628, 3.017, 10.174], [7.896, 7.128, 8.135], [5.435, 1.147, 6.899], [3.135, 2.264, 6.391], [9.962, 4.317, 7.179], [9.549, 10.248, 11.757], [4.354, 2.448, 8.793], [2.32, 7.533, 7.877], [6.473, 6.124, 6.208], [8.878, 5.3, 6.456], [1.109, 0.936, 5.372], [4.274, 8.468, 9.604], [0.96, 6.769, 8.352], [9.624, 3.639, 8.626], [4.681, 8.892, 7.102], [5.628, 5.337, 7.359], [1.734, 2.043, 9.006], [3.78, 10.468, 5.293], [9.485, 7.564, 15.379], [10.366, 4.382, 13.81], [1.229, 10.18, 9.941], [5.889, 5.561, 21.686], [7.144, 2.059, 23.267], [8.405, 3.895, 17.78], [6.196, 2.072, 19.561], [8.612, 5.563, 21.872], [5.89, 2.06, 21.685], [5.852, 0.31, 23.642], [3.537, 7.517, 18.406], [5.85, 7.316, 23.641], [10.131, 9.909, 14.198], [5.982, 4.389, 14.46], [2.544, 4.708, 16.428], [0.597, 3.812, 23.633], [9.728, 7.312, 22.16], [8.714, 10.423, 16.182], [1.834, 4.067, 19.133], [9.82, 5.535, 18.005], [3.781, 0.342, 17.978], [8.694, 0.43, 18.211], [7.146, 9.058, 23.267], [7.226, 7.275, 19.881], [3.364, 2.062, 21.881], [5.893, 9.056, 21.683], [9.727, 3.811, 22.159], [0.598, 0.311, 23.634], [7.252, 5.781, 17.889], [8.614, 9.06, 21.873], [7.225, 3.882, 19.511], [7.891, 4.247, 15.912], [4.476, 7.314, 22.171], [10.192, 8.911, 17.818], [8.294, 7.31, 23.69], [3.039, 3.812, 23.693], [4.722, 7.34, 20.079], [5.851, 3.814, 23.642], [4.7, 3.734, 20.01], [8.292, 3.812, 23.685], [1.889, 9.06, 23.267], [9.874, 7.34, 19.984], [0.597, 7.311, 23.634], [3.489, 8.562, 14.349], [9.958, 3.83, 20.094], [5.988, 5.563, 19.524], [4.81, 0.294, 19.97], [0.692, 2.248, 19.493], [0.64, 5.556, 21.677], [2.438, 1.666, 18.778], [1.89, 5.559, 23.266], [7.146, 5.562, 23.266], [1.866, 7.09, 19.498], [7.399, 0.368, 19.826], [9.966, 2.238, 17.951], [9.727, 0.312, 22.161], [3.362, 9.064, 21.881], [3.038, 0.312, 23.696], [3.363, 5.563, 21.88], [0.637, 2.059, 21.679], [8.293, 0.31, 23.688], [4.478, 0.312, 22.172], [10.245, 0.302, 19.824], [8.526, 7.265, 18.346], [0.766, 8.914, 19.523], [6.204, 9.115, 19.606], [4.479, 3.814, 22.17], [7.499, 1.987, 17.883], [3.54, 3.609, 18.158], [3.152, 2.544, 16.353], [0.639, 9.057, 21.679], [8.61, 2.061, 21.873], [1.891, 2.061, 23.265], [3.036, 7.312, 23.694], [0.554, 5.52, 19.569], [1.652, 6.11, 14.75], [2.47, 9.408, 18.715], [7.65, 9.067, 18.131], [3.602, 10.228, 16.11], [10.35, 9.12, 15.808], [4.419, 5.545, 18.207], [6.273, 3.688, 12.808], [2.599, 7.021, 16.739], [4.924, 8.993, 18.054], [7.747, 10.175, 15.209], [7.214, 0.678, 14.465], [1.383, 0.567, 12.512], [2.338, 3.614, 14.298], [7.124, 4.952, 15.033], [2.94, 9.339, 15.358], [4.934, 2.065, 18.02], [4.881, 8.132, 12.418], [4.435, 8.963, 13.451], [4.894, 10.235, 13.545], [2.264, 6.003, 15.959], [2.676, 3.529, 15.613]]}, "run_times": ["melt and quench of 2 cells with the learned potential PET-MAD, 64 runs (165 atoms): 2,406 to 5,073 s each on 4 vCPUs (AMD EPYC, Intel Xeon).", "r²SCAN relaxation, 128 runs (165 atoms): 118 to 1,093 s each on 16 vCPUs (AMD EPYC, Intel Xeon).", "HSE06 single point, 4 runs (165 atoms): 463 to 652 s each on 16 vCPUs (AMD EPYC, Intel Xeon)."]}